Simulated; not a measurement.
{"formula": "PbGa2I2Br2", "space_group": "C2/m", "property": "refractive index and optical absorption", "method": {"name": "r²SCAN+rVV10 by independent particles, moved to HSE06's gap, without excitons, local fields, phonons or spin–orbit coupling", "program": "dft", "known_error": "In our tests on 54 crystals with direct gaps over 1.2 eV, it missed the refractive index measured below the gap by 3% on average, while Abbe numbers were about a quarter too high, and absorption near the edge was often only half the measured."}, "notes": ["Local fields would lower the index and the absorption most for light polarised perpendicular to its layers. In our tests on four layered semiconductors, that index less the one within the layers was 0.2 to 0.6 too high, so a large birefringence may be half the real one, and a small one many times too small or of the wrong sign. If p, d or f levels of Pb and I form a band edge, spin–orbit coupling mixes them, which can shrink the spread between polarisations.", "The onsets share the error of HSE06's gap. In our tests on ten halides of Tl or Pb, HSE06 without spin–orbit coupling missed the measured gap by 0.3 eV on average, either way.", "In our tests on five halides of Tl or Pb, HSE06's gap with the coupling was 0.4 to 1.0 eV narrower than the measured one.", "Coordinates of k are in the reciprocal axes of the conventional cell.", "The remaining notes are on the crystal's structure and ground state.", "Without spin–orbit coupling, the gap in r²SCAN+rVV10 of a halide of Tl or Pb is typically about 10% too narrow.", "With spin–orbit coupling a gap in r²SCAN+rVV10 is usually too narrow, so it needn't be nearer the real one than the gap without."], "caution": "Some of these results are doubtful; see the notes after them.", "values": {"refractive_index_at_long_wavelengths": 2.45, "electronic_permittivity": 6.03, "refractive_index_at_589_nm": 2.68, "refractive_index_at_589_nm_by_polarisation": {"at 44° from a": 2.54, "along b": 2.74, "at 14° from c": 2.76}, "birefringence_at_long_wavelengths": 0.149, "birefringence_at_589_nm": 0.213, "abbe_number": 7.6, "onset_of_direct_absorption_at_1_per_μm_eV": 2.88, "onset_above_band_gap_eV": 0.12, "onset_of_direct_absorption_at_10_per_μm_eV": 3.31, "direct_absorption_at_589_nm_per_μm": 0, "efficiency_of_an_ideal_solar_cell_0.5_μm_thick_by_direct_absorption_percent": 5.6}, "structure": {"cell": {"a": 14.865, "b": 4.403, "c": 8.864, "beta": 120.03}, "sites": [["Pb", "2a", 0, 0, 0], ["Ga", "4i", 0.129, 0, 0.5336], ["I", "4i", 0.4519, 0, 0.215], ["Br", "4i", 0.2172, 0, 0.3059]], "relaxed_in": "r²SCAN+rVV10", "starting_structure": "a calculated one from the Alexandria database"}, "ground_state": {"method": "r²SCAN+rVV10", "program": "dft", "energy_above_hull_meV_per_atom": 105, "magnetic_order": "none"}, "notes_on_the_results": {"notes": ["Every transition is moved up by 0.33 eV, which makes the least direct gap 2.88 eV, as in HSE06. The band gap in HSE06 is 2.76 eV, and without phonons nothing is absorbed between the two.", "The transition across r²SCAN+rVV10's least direct gap, at a point near k = (0.19, 0, 0.2), is allowed: its Kane energy 2|p|²/m is 1.15 eV, as a mean over polarisations.", "Some polarisation reaches 1 per μm at 2.88 eV, and at 3.06 eV all of them do, a spread of 0.19 eV. The first polarisation lies at 25° from a and the last along b, 90° apart.", "Up to 10 eV, the mean ε₂, smoothed by 0.1 eV, has peaks of 11 at 4.2 eV and 10 at 5.1 eV.", "Sunlight (AM1.5G) offers 3.4 mA/cm² above the band gap of 2.76 eV, of which a film 500 nm thick on a mirror, with no reflection at its front, absorbs 2.5 by direct transitions. With only the radiative loss of a perfect absorber with that gap, a film's efficiency would be 5.6%.", "Spin–orbit coupling, which is left out, narrows the least direct gap by 0.38 eV, and may move the onsets by as much. The Abbe number would be lower, with the edge so near to blue light. A solar cell's efficiency could be far from this one."]}, "run_times": {"this_property": ["HSE06 single point with band energies (7 atoms, 45 k-points, bands at 10 k-points): 12 s on 16 vCPUs (Intel Xeon).", "r²SCAN+rVV10 single point with independent-particle optics (7 atoms, 80 k-points, 20-point k-mesh for the optics, 88 bands, k·p interpolation between the k-points): 46 s on 4 vCPUs (Intel Xeon).", "r²SCAN+rVV10 single point with independent-particle optics (7 atoms, 80 k-points, 1 k-point for the optics, 18 empty bands): 40 s on 4 vCPUs (Intel Xeon).", "Together these used 8.9 vCPU-minutes."]}}